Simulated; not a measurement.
{"formula": "MgGeP2", "space_group": "P-4m2", "property": "dielectric response", "method": {"name": "r²SCAN perturbation theory, at 0 K", "program": "dft", "known_error": "In our tests against measurements, in r²SCAN, electronic permittivities of main-group and closed-shell compounds were typically 4% too high (65 crystals), and static ones under 20 were 4% off (85, mostly measured at room temperature)."}, "notes": ["In our tests on crystals that have gaps under 1.5 eV and no Pb or Bi, the electronic permittivity was up to 40% off.", "The indices and the reflectance, at normal incidence, hold well below the gap and above the vibrations, and the polarisability is by Clausius and Mossotti's relation. A single permittivity is a mean over directions, and the single index and the reflectance follow from the mean electronic permittivity. The principal indices are listed lowest first, and the birefringence is their spread.", "Tensors have x along a and y in the plane of a and b, and a Born tensor is that of the atom at its site's listed position, with a row for each direction of the field.", "The listed frequencies are harmonic, at Γ and transverse, with each degenerate set given once. Stability away from Γ wasn't calculated.", "The static permittivity is for a cell that keeps its shape, so it leaves out any part from a piezoelectric strain."], "caution": "Some of these results are doubtful; see the notes after them.", "values": {"static_permittivity": 11.2, "electronic_permittivity": 8.89, "ionic_permittivity": 2.32, "refractive_index": 2.98, "principal_refractive_indices": [2.877, 3.032, 3.032], "birefringence": 0.155, "reflectance_below_the_gap": 0.248, "electronic_polarisability_Å3_per_formula_unit": 15.2, "static_permittivity_tensor": [[11.6, 0, 0], [0, 11.6, 0], [0, 0, 10.5]], "electronic_permittivity_tensor": [[9.19, 0, 0], [0, 9.19, 0], [0, 0, 8.28]], "born_charges_e": [{"site": "Mg", "mean": 1.84, "tensor": [[1.45, 0, 0], [0, 1.45, 0], [0, 0, 2.61]]}, {"site": "Ge", "mean": 2.35, "tensor": [[2.75, 0, 0], [0, 2.75, 0], [0, 0, 1.55]]}, {"site": "P", "mean": -2.09, "tensor": [[-2.61, 0, 0], [0, -1.59, 0], [0, 0, -2.08]]}], "infrared_active_frequencies_cm-1": [108, 322, 325, 362, 391], "permittivity_that_each_adds": [0.02, 0.08, 0.8, 0.76, 0.67], "other_optical_frequencies_cm-1": [361], "highest_polar_longitudinal_frequency_cm-1": 438}, "structure": {"cell": {"a": 3.85, "c": 5.927}, "sites": [["Mg", "1a", 0, 0, 0], ["Ge", "1c", 0.5, 0.5, 0.5], ["P", "2g", 0, 0.5, 0.2693]], "relaxed_in": "r²SCAN", "starting_structure": "a calculated one from the Materials Project"}, "ground_state": {"method": "r²SCAN", "program": "dft", "energy_above_hull_meV_per_atom": 72, "magnetic_order": "none"}, "notes_on_the_results": {"notes": ["The k-mesh may be coarse for the vibrations. It wasn't refined further, since a small error in their forces would change the static permittivity by under 4%.", "The least direct gap is only 0.59 eV in r²SCAN, whose gaps are usually too narrow, so the electronic permittivity and the figures that grow with it may be too large. In our tests r²SCAN's ε∞ was 7% above measurement in GaAs, but 29% in Cu₂O, whose band edge has d states.", "Of the 2.32 that the ions add to the mean permittivity, 0.80 comes from the vibration at 325 cm⁻¹ (kinetic energy 73% P and 26% Ge), 0.76 from that at 362 cm⁻¹ (50% Mg and 48% P) and 0.67 from that at 391 cm⁻¹ (58% P, 24% Mg and 18% Ge). The polar vibrations' mean frequency, weighted by what each adds and taken over inverse squares, is 353 cm⁻¹. That leaves out those under 322 cm⁻¹, which together add only 0.02.", "The lowest optical vibration's kinetic energy is 40% P, 34% Mg and 27% Ge, and the highest one's 58% P, 24% Mg and 18% Ge.", "The remaining notes are on the crystal's structure and ground state.", "Another structure of this formula, one from the Materials Project in space group I-42d, lies 68 meV per atom below the crystal.", "At its size, the gap in r²SCAN is typically 20 to 40% too narrow, by our tests, and can be under half the real one."]}, "run_times": {"this_property": ["r²SCAN DFPT Γ-point phonons, permittivity and Born charges with their ground state (4 atoms, 400 k-points, further k-points of its own for the field's response): 35 s on 16 vCPUs (AMD EPYC)."]}}